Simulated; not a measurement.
{"property": "core-level binding energies and their shifts (XPS)", "surface": "Ru(0001), with a quarter layer of O in hcp hollows (2×2)", "species": "ZrCp(NMe2)3 ((cyclopentadienyl)tris(dimethylamido)zirconium), adsorbed whole. Its Zr is bonded to 1 O of the surface; 1 of its N is bonded to 1 Ru of the surface; 2 of its H are each bonded to 1 Ru of the surface.", "structure_from": "r²SCAN+rVV10 in our DFT code relaxed it, after a search with a learned potential. It's the lowest structure found in which the adsorbate stays whole, and its reactions, which may lead lower, weren't searched for. In that functional it lies at -2.43 eV from the clean slab and the free adsorbate.", "series": ["Core levels after adsorption of compounds of Zr on Ru(0001), with a quarter layer of O in hcp hollows (2×2), changing the ligands", "Core levels after adsorption of ZrCp(NMe2)3 on metals with adsorbed O, changing the metal, with its usual cover of O", "Core levels after adsorption of ZrCp(NMe2)3 on the metals, nitrides and oxides that meet in selective deposition, changing the surface", "Core levels after adsorption of ZrCp(NMe2)3 on Ru(0001), changing how the surface is ended"], "slab": "The slab was cut from the bulk crystal, with 4 atomic layers. The lowest 2 are held at the bulk's places. Here its cell has 64 Ru, 4 O, Zr, 11 C, 23 H and 3 N in all, on 1.01 nm², which makes 0.99 of the added species per nm².", "definition": "A binding energy is the energy that takes one electron out of that atom's core shell, with the other electrons relaxed and the nuclei held, as in the main line of an X-ray photoelectron spectrum (XPS). It counts from the Fermi level. For a shift from a gas, the clean face's work function is added. A shift is this line less the other, so that a positive one is a higher binding energy. Its initial-state part is the change in the depth of the shell's Kohn–Sham level without a hole, and its final-state part is the rest, which is negative where the hole is better screened. Satellites, multiplets and vibrations are left out.", "method": "Plane-wave PAW DFT in VASP 6.6.1, in r²SCAN, RPBE and PBEsol, all on that one structure, with a cutoff of 450 eV, real-space projectors, Gaussian smearing of 0.15 eV, a shifted 3×3 mesh, and the Coulomb kernel cut off across the vacuum. The PAW files are Ru, O, Zr_sv, C, H and N_GW. Each energy is the difference of two self-consistent total energies, with and without the hole (ΔSCF). The hole is spherical and has no spin, and the rest of the core is frozen. The runs have no spin. The electron goes to the Fermi level. Our own classical correction, for a charge and its mirror image with the calculated dipole, takes out the repulsion of the hole's periodic images. Charges are Bader's, from critic2, and count the hole's own. They're only a rough guide to a shift, since a hole makes its atom's basin swell, and the border between two atoms of one element moves easily. So a species' gain of Bader electrons overstates what the hole draws from the slab, most of all where its atom is bonded to the surface. A bond here is a distance within about 0.4 Å of the sum of two covalent radii.", "scale": "The calculation gives only differences, so each functional is made to match one measured line of each element, which no shift depends on: Zr 3d5/2 at 178.8 eV from the Fermi level in zirconium (as given by the X-Ray Data Booklet); N 1s at 405.52 eV in NH3 gas (as given by Jana and Herbert, 2023); C 1s at 290.84 eV in CH4 gas (as given by Wang and Chong, 2025); Ru 3d5/2 at 280 eV from the Fermi level in ruthenium (as given by the X-Ray Data Booklet); O 1s at 539.9 eV in H2O gas (as given by Ozaki et al., 2016).", "known_errors": "Our lab check was on faces of metals, clean and with atoms or small molecules. r²SCAN missed 19 measured shifts of the substrate's own top atoms by 0.07 eV on average, or 20% of their mean size (RPBE by 0.06 eV and PBEsol by 0.06 eV), and by 0.1 at most, and had the right sign in 15 of the 15 of 0.2 eV or more. It missed 34 binding energies by 0.20 eV on average, or 0.05% (RPBE by 0.26 eV and PBEsol by 0.27 eV), and by 0.7 at most. In a change of those from one species or surface to another it missed by 0.29 eV, or 23% of the changes' mean size. That met our own marks. It had no case like this one, with such a species on this sort of substrate, so these values' errors may be larger. A transition metal's own line in a compound is less sure: r²SCAN missed 6 measured shifts of Ti, Cr, Fe and Co between gases by 0.45 eV on average, or 18% (HSE06 by 0.30 eV). The scale of Zr is set in a metallic crystal, and carries over to other materials less well. On such scales r²SCAN's binding energies of gases were off from measurements by -0.1 to +0.1 eV for Sn, -1.2 to -0.3 eV for Ti, -1.1 to -0.3 eV for Cr, +0.3 to +0.4 eV for Fe and +0.2 to +0.9 eV for Co (at most 0.3%), and no other element was tested. A distance between such a line and another element's has that error too, and shifts between like compounds should be surer. On the molecules by which we chose the PAW files, r²SCAN's shifts differed on average from those of all-electron PySCF, whose whole core relaxes, by 0.05 eV for Zr (2%; 4 molecules; 0.05 eV in the final-state part alone), 0.04 eV for N (1%; 8 molecules; 0.02 eV in the final-state part alone), 0.05 eV for C (1%; 10 molecules; 0.03 eV in the final-state part alone), 0.34 eV for Ru (5%; 3 molecules; 0.07 eV in the final-state part alone) and 0.03 eV for O (2%; 8 molecules; 0.05 eV in the final-state part alone). In tests on Al, Cu or Ru, a line moved by 0.02 eV on average and 0.07 at most with the holes twice as far apart, at the same coverage (6 holes, in PBEsol); by 0.01 eV on average and 0.02 at most with a finer k-mesh (6 holes, in PBEsol); by 0.04 eV on average and 0.14 at most with a cutoff of 600 eV and exact projectors (6 holes, in r²SCAN). At the top of a tall species the holes' distance moved one by 0.11 eV. No thicker slab of a metal was tested. No shift of a surface species from a free molecule was checked against measurements, and such a one also has the error of the face's vacuum level. The lines are for this coverage, and include the field of the species in the other cells. In three PBEsol tests outside metals, a quarter of the coverage moved a line by 0.14 to 0.37 eV, or 14 to 27% of the species' change to the vacuum level. A line also depends on its structure: bonds 0.02 Å shorter moved one molecule's Hf 4f by 0.22 eV.", "substrate": {"about": "Its own lines are of a hole in a supercell of 96 atoms of the bulk crystal, at the slab's calculated lattice. The scales' crystals have lattices of their own, so even a pure metal's line can differ a little from the one that sets its scale.", "binding_energy_eV": {"Ru 3d5/2": {"r²SCAN": 279.99, "RPBE": 280.0, "PBEsol": 279.99}}, "clean_face's_work_function_eV": {"r²SCAN": 5.21, "RPBE": 5.02, "PBEsol": 5.3}, "work_function_with_the_species_in_r²SCAN_eV": 3.78}, "lines": [{"line": "Zr 3d5/2", "atom": "Zr1", "which_is": "Zr in ZrCp(NMe2)3, bonded to 3 N and 5 C, and to O of the surface", "atoms_like_it_with_itself": 1, "bond_lengths_ang": {"N": [2.1, 2.13, 2.4], "C": [2.54, 2.55, 2.57, 2.58, 2.58], "surface O": [2.2]}, "height_over_the_clean_face's_outermost_heavy_atom_ang": 2.1, "binding_energy_eV": {"r²SCAN": 180.63, "RPBE": 180.47, "PBEsol": 180.33}, "shifts": [{"from": "free ZrCp(NMe2)3's Zr bonded to 3 N and 5 C", "eV": {"r²SCAN": 0.38, "RPBE": 0.23, "PBEsol": 0.44}, "initial-state_part_in_r²SCAN_eV": 2.24, "final-state_part_in_r²SCAN_eV": -1.86}], "in_r²SCAN": {"bader_charge_without_and_with_the_hole_e": [2.32, 2.13], "species'_gain_of_bader_electrons_with_the_hole": 0.8, "correction_for_the_hole's_images_already_included_eV": -0.03}}, {"line": "N 1s", "atom": "N2", "which_is": "N in ZrCp(NMe2)3, bonded to 2 C and Zr, and to Ru of the surface", "atoms_like_it_with_itself": 1, "bond_lengths_ang": {"C": [1.46, 1.47], "Zr": [2.4], "surface Ru": [2.22]}, "height_over_the_clean_face's_outermost_heavy_atom_ang": 1.3, "binding_energy_eV": {"r²SCAN": 397.95, "RPBE": 398.0, "PBEsol": 398.17}, "shifts": [{"from": "free ZrCp(NMe2)3's N bonded to 2 C and Zr (the mean of 3 such atoms, at 402.79 eV in r²SCAN, which lie from 402.59 to 402.92)", "eV": {"r²SCAN": 0.37, "RPBE": 0.28, "PBEsol": 0.48}, "initial-state_part_in_r²SCAN_eV": 2.67, "final-state_part_in_r²SCAN_eV": -2.3}], "in_r²SCAN": {"bader_charge_without_and_with_the_hole_e": [-1.15, -1.17], "species'_gain_of_bader_electrons_with_the_hole": 0.62, "correction_for_the_hole's_images_already_included_eV": -0.02}}, {"line": "C 1s", "atom": "C3", "which_is": "C in ZrCp(NMe2)3, bonded to 3 H and N", "atoms_like_it_with_itself": 4, "bond_lengths_ang": {"H": [1.09, 1.09, 1.1], "N": [1.46]}, "height_over_the_clean_face's_outermost_heavy_atom_ang": 2.6, "binding_energy_eV": {"r²SCAN": 285.25, "RPBE": 285.27, "PBEsol": 285.22}, "shifts": [{"from": "free ZrCp(NMe2)3's C bonded to 3 H and N", "eV": {"r²SCAN": -0.35, "RPBE": -0.44, "PBEsol": -0.28}, "initial-state_part_in_r²SCAN_eV": 1.28, "final-state_part_in_r²SCAN_eV": -1.63}], "in_r²SCAN": {"bader_charge_without_and_with_the_hole_e": [0.39, -0.77], "species'_gain_of_bader_electrons_with_the_hole": 0.5, "range_of_the_like_atoms'_initial-state_shifts_from_this_one_eV": [-0.02, 0.23], "correction_for_the_hole's_images_already_included_eV": -0.07}}, {"line": "C 1s", "atom": "C4", "which_is": "C in ZrCp(NMe2)3, bonded to 3 H and N", "atoms_like_it_with_itself": 2, "bond_lengths_ang": {"H": [1.09, 1.1, 1.16], "N": [1.42]}, "height_over_the_clean_face's_outermost_heavy_atom_ang": 1.6, "binding_energy_eV": {"r²SCAN": 285.04, "RPBE": 285.01, "PBEsol": 284.98}, "shifts": [{"from": "free ZrCp(NMe2)3's C bonded to 3 H and N", "eV": {"r²SCAN": -0.56, "RPBE": -0.7, "PBEsol": -0.52}, "initial-state_part_in_r²SCAN_eV": 1.96, "final-state_part_in_r²SCAN_eV": -2.52}], "in_r²SCAN": {"bader_charge_without_and_with_the_hole_e": [0.37, -0.74], "species'_gain_of_bader_electrons_with_the_hole": 0.53, "correction_for_the_hole's_images_already_included_eV": -0.02}}, {"line": "N 1s", "atom": "N5", "which_is": "N in ZrCp(NMe2)3, bonded to 2 C and Zr", "atoms_like_it_with_itself": 2, "bond_lengths_ang": {"C": [1.45, 1.45], "Zr": [2.1]}, "height_over_the_clean_face's_outermost_heavy_atom_ang": 3.7, "doubt": "With a hole in every cell the work function is under 2 eV, so the species probably draws too many electrons. In one such test, putting the holes twice as far apart cut those by 30%, and the line by 0.11 eV.", "binding_energy_eV": {"r²SCAN": 397.63, "RPBE": 397.67, "PBEsol": 397.79}, "shifts": [{"from": "free ZrCp(NMe2)3's N bonded to 2 C and Zr (the mean of 3 such atoms, at 402.79 eV in r²SCAN, which lie from 402.59 to 402.92)", "eV": {"r²SCAN": 0.05, "RPBE": -0.05, "PBEsol": 0.11}, "initial-state_part_in_r²SCAN_eV": 1.53, "final-state_part_in_r²SCAN_eV": -1.48}], "in_r²SCAN": {"bader_charge_without_and_with_the_hole_e": [-1.28, -1.19], "species'_gain_of_bader_electrons_with_the_hole": 0.6, "range_of_the_like_atoms'_initial-state_shifts_from_this_one_eV": [0.0, 0.33], "correction_for_the_hole's_images_already_included_eV": -0.18}}, {"line": "C 1s", "atom": "C6", "which_is": "C in ZrCp(NMe2)3, bonded to H, 2 C and Zr", "atoms_like_it_with_itself": 5, "bond_lengths_ang": {"H": [1.08], "C": [1.41, 1.41], "Zr": [2.58]}, "height_over_the_clean_face's_outermost_heavy_atom_ang": 4.0, "binding_energy_eV": {"r²SCAN": 284.61, "RPBE": 284.59, "PBEsol": 284.63}, "shifts": [{"from": "free ZrCp(NMe2)3's C bonded to H, 2 C and Zr", "eV": {"r²SCAN": -0.01, "RPBE": -0.13, "PBEsol": 0.04}, "initial-state_part_in_r²SCAN_eV": 1.54, "final-state_part_in_r²SCAN_eV": -1.55}], "in_r²SCAN": {"bader_charge_without_and_with_the_hole_e": [-0.15, -1.29], "species'_gain_of_bader_electrons_with_the_hole": 0.6, "range_of_the_like_atoms'_initial-state_shifts_from_this_one_eV": [-0.07, 0.02], "correction_for_the_hole's_images_already_included_eV": -0.11}}, {"line": "Ru 3d5/2", "atom": "Ru7", "which_is": "surface Ru bonded to O and 9 Ru, and to N of the species", "atoms_like_it_with_itself": 1, "bond_lengths_ang": {"O": [2.11], "Ru": "2.55 to 2.93", "species N": [2.22]}, "height_over_the_clean_face's_outermost_heavy_atom_ang": -0.9, "binding_energy_eV": {"r²SCAN": 280.14, "RPBE": 280.13, "PBEsol": 280.14}, "shifts": [{"from": "the substrate's own line", "eV": {"r²SCAN": 0.15, "RPBE": 0.13, "PBEsol": 0.15}, "initial-state_part_in_r²SCAN_eV": 0.15, "final-state_part_in_r²SCAN_eV": 0.0}], "in_r²SCAN": {"bader_charge_without_and_with_the_hole_e": [0.32, 0.01], "correction_for_the_hole's_images_already_included_eV": 0.0}}, {"line": "O 1s", "atom": "O8", "which_is": "surface O bonded to 3 Ru, and to Zr of the species", "atoms_like_it_with_itself": 1, "bond_lengths_ang": {"Ru": [2.03, 2.04, 2.11], "species Zr": [2.2]}, "height_over_the_clean_face's_outermost_heavy_atom_ang": 0.1, "binding_energy_eV": {"r²SCAN": 530.58, "RPBE": 530.64, "PBEsol": 530.9}, "in_r²SCAN": {"bader_charge_without_and_with_the_hole_e": [-1.05, -0.75], "correction_for_the_hole's_images_already_included_eV": 0.0}}, {"line": "Ru 3d5/2", "atom": "Ru9", "which_is": "surface Ru bonded to H and 9 Ru", "atoms_like_it_with_itself": 2, "bond_lengths_ang": {"H": [1.94], "Ru": "2.56 to 2.71"}, "height_over_the_clean_face's_outermost_heavy_atom_ang": -1.2, "binding_energy_eV": {"r²SCAN": 279.56, "RPBE": 279.58, "PBEsol": 279.6}, "shifts": [{"from": "the substrate's own line", "eV": {"r²SCAN": -0.44, "RPBE": -0.42, "PBEsol": -0.39}, "initial-state_part_in_r²SCAN_eV": -0.42, "final-state_part_in_r²SCAN_eV": -0.02}], "in_r²SCAN": {"bader_charge_without_and_with_the_hole_e": [0.01, -0.27], "correction_for_the_hole's_images_already_included_eV": 0.0}}], "agreement_of_the_functionals": {"shifts_whose_sign_they_agree_on": 6, "shifts_whose_sign_they_disagree_on": 0, "other_shifts_within_0.1_eV_of_zero_in_one_or_more": 2, "their_mean_span": "0.14 eV, or 50% of the shifts' mean size"}, "clean_face's_top_atoms'_binding_energies_in_r²SCAN_eV": ["O bonded to 3 Ru, 0.0 Å deep: 530.12", "Ru bonded to O and 9 Ru, 1.1 Å deep: 280.10", "Ru bonded to 9 Ru, 1.2 Å deep: 279.49", "Ru bonded to 12 Ru, 3.2 Å deep: 280.20"], "structure": {"about": "In Å, with z along the outward normal. The atoms with lines are numbered, and the rest of the species and the slab's nearest atoms follow.", "cell_ang": [[10.788, 0.0, 0.0], [-5.394, 9.343, 0.0], [0.0, 0.0, 23.0]], "atoms": ["Zr1 0.00 0.00 0.00", "N2 0.86 -2.08 -0.84", "C3 -1.95 2.63 0.48", "C4 -2.93 0.71 -0.45", "N5 -0.88 -1.05 1.59", "C6 1.65 0.64 1.88", "Ru7 0.80 -1.48 -2.97", "O8 -0.80 -0.54 -1.98", "Ru9 -3.35 0.95 -3.33", "C 0.91 1.79 1.55", "C 1.27 2.19 0.25", "C 2.23 1.27 -0.24", "C 2.45 0.30 0.77", "H 0.19 2.28 2.19", "H 0.91 3.05 -0.29", "H 2.81 1.37 -1.16", "H 3.16 -0.51 0.71", "H 1.60 0.09 2.81", "N -1.70 1.29 -0.02", "H -3.77 0.91 0.22", "H -3.31 1.23 -1.41", "H -2.88 -0.36 -0.64", "H -2.41 2.59 1.49", "H -2.65 3.16 -0.17", "H -1.04 3.21 0.55", "C -0.16 -2.04 2.35", "C -2.01 -0.62 2.39", "H 0.08 -1.66 3.37", "H -0.75 -2.96 2.49", "H 0.79 -2.31 1.88", "H -2.67 -1.47 2.62", "H -1.68 -0.21 3.36", "H -2.60 0.14 1.89", "C -0.18 -3.09 -0.68", "C 2.13 -2.63 -0.37", "H -0.05 -3.97 -1.40", "H -1.18 -2.68 -0.77", "H -0.11 -3.60 0.29", "H 2.31 -3.64 -0.75", "H 2.97 -2.00 -0.67", "H 2.15 -2.71 0.73", "Ru -0.64 -3.72 -3.31", "Ru -2.09 -1.43 -3.28", "Ru -0.66 1.05 -3.25", "O -3.35 4.02 -2.12", "Ru 2.02 0.93 -3.29", "O -3.34 -5.27 -2.11", "Ru 2.08 -3.67 -3.29", "Ru 3.34 -1.44 -3.26", "Ru -1.98 1.74 -5.35", "Ru -3.36 -0.64 -5.35", "Ru -4.73 1.74 -5.34", "O -6.04 -0.61 -2.09", "Ru -4.79 3.22 -3.26", "Ru -6.05 1.02 -3.25", "Ru -1.90 3.23 -3.25", "Ru -4.62 -1.45 -3.23", "Ru 0.72 -2.92 -5.33", "Ru 2.03 -0.64 -5.32", "Ru -7.31 3.23 -3.24", "Ru -0.64 -0.62 -5.37", "Ru 0.62 3.25 -3.25", "Ru -3.35 -3.63 -3.24", "Ru 4.75 -3.73 -3.35"]}, "run_times": ["the ground state of a slab in VASP, in PBEsol and then RPBE and then r²SCAN (106 atoms): 2,697 s on 16 vCPUs (AMD EPYC).", "a core hole of a slab in VASP, in PBEsol and then RPBE and then r²SCAN, 9 runs (106 atoms): 1,585 to 3,064 s each on 16 vCPUs (AMD EPYC, Intel Xeon)."]}